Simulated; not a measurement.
{"formula": "Ti2NiCu3", "space_group": "Fddd", "property": "optical response and colour of a metal", "method": {"name": "r²SCAN", "program": "dft", "known_error": "In our tests on 21 metals, its reflectance near 633 nm missed the measured one by 4 percentage points in the median, but by 19 to 28 in copper, TiN and AuAl₂, and in an earlier test by 38 in VN."}, "notes": ["The spectrum is that of independent particles, without local fields or spin–orbit coupling. The free electrons' damping isn't calculated, but taken as 0.1 eV. The transitions between bands are smeared by 0.1 eV, and their lifetimes, which would smooth peaks and dips, are left out.", "A reflectance is a flat surface's at normal incidence, and the colour is that of its mirror reflection in daylight. They and ε are means over polarisations. The film is free-standing and has that mean ε, and the sunlight is AM1.5G. The sphere is far smaller than the wavelength, and a value for a range is a mean over photon energy. The dip is the lowest clear local minimum from 390 to 750 nm, and its place is only rough.", "r²SCAN puts the filled d bands of Cu too high, so any transitions from them begin too low, in a true metal by some tenths of an eV.", "The lowest plasmon is taken as the first energy at which ε₁ rises through zero with an ε₂ under 2, or under 5 if that zero is sharp. The strongest peak of energy loss can lie far higher. Over 8 eV ε₁ often grazes zero, so the plasmon can be many eV wide, and another zero could have counted. Its energy hasn't been tested against measurement."], "values": {"unscreened_plasma_energy_of_free_electrons_eV": 2.25, "least_unscreened_plasma_energy_over_polarisations_eV": 1.69, "polarisation_of_plasmon_and_onset": "along c", "lowest_plasmon_eV": 14.27, "interband_onset_eV": null, "reflectance_percent": {"450 nm": 57, "550 nm": 54, "633 nm": 52, "650 nm": 53}, "permittivity_at_633_nm": {"ε1": 4.0, "ε2": 21}, "dip_in_reflectance": {"wavelength_nm": 620, "reflectance_percent": 52}, "interband_ε2": {"0.5 eV": 81, "0.75 eV": 70, "1 eV": 47, "1.25 eV": 33, "1.5 eV": 26, "2 eV": 21, "3 eV": 14, "5 eV": 9.6}, "colour_CIELAB": {"L*": 78, "a*": -1, "b*": -2, "C*": 3}, "sunlight_absorbed_by_an_opaque_piece_percent": 41, "daylight_through_a_10_nm_film_percent": 20, "width_of_hyperbolic_range_eV": 0.0, "absorption_of_a_small_sphere_in_water_um2_per_um3": {"400 to 700 nm": 13, "700 to 1350 nm": 4.8}, "mean_interband_ε2_from_800_to_2500_nm": 51}, "structure": {"origin_choice": 2, "cell": {"a": 5.616, "b": 6.756, "c": 16.195}, "sites": [["Ti", "16g", 0.125, 0.125, 0.3022], ["Ni", "8a", 0.125, 0.125, 0.125], ["Cu", "8b", 0.125, 0.125, 0.625], ["Cu", "16g", 0.125, 0.125, 0.4617]], "relaxed_in": "r²SCAN", "starting_structure": "a calculated one from the Alexandria database"}, "ground_state": {"method": "r²SCAN", "program": "dft", "energy_above_hull_meV_per_atom": 77, "magnetic_order": "none"}, "notes_on_the_results": {"notes": ["The free electrons' plasma energy is 2.25 eV (2.3 along a, 1.7 along b and 2.6 along c). The plasmon is given for light polarised along c, where the crystal conducts best. That polarisation's ε₁ first rises through zero at 0.22 eV, but with an ε₂ of 90 that is too damped to count as a plasmon. The lowest zero that is sharp, or has little loss, is the plasmon at 14.27 eV.", "Up to 8 eV, the mean ε₂ of the transitions between bands has local peaks of 93 at 0.6 eV and 5.7 at 7.3 eV. For light polarised along c, the ε₂ of the transitions between bands is already over 1 at 0.3 eV, the lowest energy that is looked at, so no onset is given. A clear window, in which it stays under 1 just above the plasmon, is looked for only where the plasmon lies under 5 eV.", "At 633 nm, depending on the polarisation, it reflects 51% along a, 53% along b and 50% along c, a contrast of 3 points.", "The absorption of a small sphere of it in water has no strong, clear peak between 0.5 and 5 eV, but rises to 55 μm² per μm³ by 5 eV. The sphere's plasmon needs ε₁ near −3.5 and a small ε₂.", "From 3.29 eV to 3.96 eV, ε₁ is negative for one polarisation and positive for another, and that is the widest of several such stretches. But to count as hyperbolic it has to be larger in size than ε₂ in both, and no such range is 0.05 eV wide. Within that stretch it comes nearest at 3.50 eV, where ε is 1.6 + 11i along a, −0.26 + 13i along b and −1.9 + 14i along c."]}, "run_times": {"this_property": ["r²SCAN single point with independent-particle optics (12 atoms, 384 k-points, 192-point k-mesh for the optics, 179 bands, k·p interpolation between the k-points): 5.3 min on 4 vCPUs (Intel Xeon)."]}}